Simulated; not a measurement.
{"formula": "Zr3RhPd2", "space_group": "Cmmm", "property": "plasma frequency and Fermi velocity", "method": {"name": "r²SCAN", "program": "The DFT code and BoltzTraP2 26.3.1", "known_error": "In our tests on 28 metals, its plasma frequencies missed the measured ones by 13% in the median and were mostly too high, most of all in the magnets Fe and FeSn, at 1.7 and 2.6 times the measured."}, "notes": ["BoltzTraP2 interpolated the bands from 2142 irreducible k-points. The sums over the Fermi surface are at 300 K, without spin–orbit coupling. The plasma frequency is Drude's, unscreened. All electrons are taken to have one mean free path λ, which isn't calculated. Correlations that make electrons heavier are left out."], "values": {"plasma_frequency_eV": 4.98, "rms_fermi_velocity_1e5_m_per_s": 4.2, "resistivity_times_mean_free_path_1e-16_ohm_m2": 8.9, "lowest_plasma_frequency_eV": 3.86, "highest_plasma_frequency_eV": 5.6, "resistivity_times_mean_free_path_along_best_axis_1e-16_ohm_m2": 7.2, "resistivity_times_mean_free_path_along_worst_axis_1e-16_ohm_m2": 14.5}, "structure": {"cell": {"a": 4.679, "b": 14.587, "c": 3.215}, "sites": [["Zr", "2a", 0, 0, 0], ["Zr", "4i", 0, 0.343, 0], ["Rh", "2c", 0.5, 0, 0.5], ["Pd", "4j", 0, 0.1827, 0.5]], "relaxed_in": "r²SCAN", "starting_structure": "a calculated one from the Alexandria database"}, "ground_state": {"method": "r²SCAN", "program": "dft", "energy_above_hull_meV_per_atom": 82, "magnetic_order": "none"}, "notes_on_the_results": {"notes": ["The plasma frequency is 5.60 eV along c, 5.29 along a and 3.86 along b, with a root mean square of 4.98. On their own k-mesh, these sums have 0.98 states per eV and atom at the Fermi level.", "The resistivity times λ is 7.20 × 10⁻¹⁶ Ω m² along c, 7.72 along a and 14.5 along b, with a harmonic mean of 8.90."]}, "run_times": {"this_property": ["r²SCAN single point with band energies (6 atoms, 384 k-points, bands at 126 k-points): 13 s on 4 vCPUs (AMD EPYC).", "r²SCAN single point with band energies, 7 runs (6 atoms, 384 k-points): from 7 s (bands at 318 k-points) to 13 s (bands at 1,071 k-points) on 16 vCPUs (AMD EPYC), summing to 65 s.", "BoltzTraP2, band interpolation and Boltzmann transport, 4 runs (6 atoms, 6 bands): from 5 s (126 irreducible k-points) to 32 s (2,142 irreducible k-points) on 4 vCPUs (AMD EPYC), summing to 51 s.", "Together these used 22 vCPU-minutes."]}}